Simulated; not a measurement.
{"formula": "RbCuTiSeS2", "space_group": "P2_1/m", "property": "refractive index and optical absorption", "method": {"name": "r²SCAN by independent particles, moved to HSE06's gap, without excitons, local fields, phonons or spin–orbit coupling", "program": "dft", "known_error": "In our tests on 54 crystals with direct gaps over 1.2 eV, it missed the refractive index measured below the gap by 3% on average, while Abbe numbers were about a quarter too high, and absorption near the edge was often only half the measured."}, "notes": ["The onsets share the error of HSE06's gap. In our tests on nine compounds of Cu with an early transition metal, HSE06 was usually too wide, by 0.3 eV on average, and in two such oxides of Ag it was within 0.25.", "Coordinates of k are in the reciprocal axes of the conventional cell.", "The remaining notes are on the crystal's structure and ground state.", "r²SCAN puts Cu's and Ag's filled d levels too high, so such a compound's gap is typically 0.6 to 1.1 eV too narrow, and can close."], "caution": "Some of these results are doubtful; see the notes after them.", "values": {"refractive_index_at_long_wavelengths": 2.86, "electronic_permittivity": 8.16, "refractive_index_at_589_nm": 3.54, "refractive_index_at_589_nm_by_polarisation": {"along b": 2.86, "at 30° from a": 2.76, "at 54° from c": 4.68}, "birefringence_at_long_wavelengths": 0.705, "birefringence_at_589_nm": 1.925, "abbe_number": null, "onset_of_direct_absorption_at_1_per_μm_eV": 1.16, "onset_above_band_gap_eV": 0.14, "onset_of_direct_absorption_at_10_per_μm_eV": 1.82, "direct_absorption_at_589_nm_per_μm": 19, "efficiency_of_an_ideal_solar_cell_0.5_μm_thick_by_direct_absorption_percent": 28.3}, "structure": {"cell": {"a": 8.827, "b": 3.692, "c": 9.289, "beta": 114.2}, "sites": [["Rb", "2e", 0.2161, 0.25, 0.2549], ["Cu", "2e", 0.0821, 0.25, 0.6038], ["Ti", "2e", 0.6941, 0.25, 0.1685], ["Se", "2e", 0.5243, 0.25, 0.8538], ["S", "2e", 0.1365, 0.25, 0.8628], ["S", "2e", 0.7884, 0.25, 0.4463]], "relaxed_in": "r²SCAN", "starting_structure": "a calculated one from the Open Quantum Materials Database"}, "ground_state": {"method": "r²SCAN", "program": "dft", "energy_above_hull_meV_per_atom": 21, "magnetic_order": "none"}, "notes_on_the_results": {"notes": ["Every transition is moved up by 0.64 eV, which makes the least direct gap 1.10 eV, as in HSE06. The band gap in HSE06 is 1.02 eV, and without phonons nothing is absorbed between the two.", "The transition across r²SCAN's least direct gap, at a point near k = (0.03, 0, 0.07), is weak: its Kane energy 2|p|²/m is 0.03 eV, as a mean over polarisations. The first transition at that point whose mean Kane energy is 1 eV or more lies 2.76 eV higher.", "Some polarisation reaches 1 per μm at 1.12 eV, and at 1.87 eV all of them do, a spread of 0.75 eV. The first polarisation lies along b and the last at 25° from a, 90° apart.", "Up to 8 eV, the mean ε₂, smoothed by 0.1 eV, has 5 peaks, of which the lowest in energy and the most prominent are 6.6 at 2.3 eV, 7.5 at 2.9 eV, 7.8 at 4.1 eV and 4.8 at 7.0 eV.", "Light of 589 nm lies above the direct gap, so the index there is the real part of a complex one, which we haven't tested and which can change fast with the wavelength. The mean index doesn't rise from 656 nm to 486, where it is 3.23 and 2.89, so it has no Abbe number.", "Sunlight (AM1.5G) offers 47.0 mA/cm² above the band gap of 1.02 eV, of which a film 500 nm thick on a mirror, with no reflection at its front, absorbs 42.1 by direct transitions. With only the radiative loss of a perfect absorber with that gap, a film's efficiency would be 28.3%. That is as uncertain as the absorption near the edge.", "The shift exceeds the gap that it corrects, so the strength of the absorption near the edge is uncertain."]}, "run_times": {"this_property": ["HSE06 single point with band energies (12 atoms, 70 k-points, bands at 5 k-points): 44 s on 16 vCPUs (Intel Xeon).", "r²SCAN single point with independent-particle optics (12 atoms, 120 k-points, 60-point k-mesh for the optics, 130 bands, k·p interpolation between the k-points): 2.0 min on 4 vCPUs (Intel Xeon).", "r²SCAN single point with independent-particle optics (12 atoms, 120 k-points, 1 k-point for the optics, 26 empty bands): 54 s on 4 vCPUs (Intel Xeon).", "Together these used 23 vCPU-minutes."]}}